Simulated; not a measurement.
{"formula": "PtBi2", "space_group": "Pa-3", "property": "dilute substitutional solute", "of": {"solute": "Mg"}, "method": {"name": "r²SCAN+rVV10 supercell, relaxed in a fixed cell and corrected for its strain", "program": "dft", "known_error": "In pure non-magnetic metals, plain r²SCAN missed 22 measured heats of solution by 0.13 eV on average and up to 0.5, 32 changes of volume by 0.6 Å³ and up to 3.8, with transition metals' the worst, and 18 bindings with a vacancy by 0.07 eV and up to 0.2, and all three heats at saturation were 0.3 to 0.7 eV too high; no compound was checked."}, "notes": ["One atom of Mg took the place of one of Bi or Pt in a supercell of 48 atoms that repeats every 11.7 Å, and the atoms were relaxed in the fixed cell. Each of two unlike sites was calculated.", "The values leave out spin–orbit coupling.", "The remaining notes are on the crystal's structure and ground state.", "A real form can lie above another if it is made at high pressure or temperature. DFT can also misrank two forms, as r²SCAN puts rutile above anatase, and hcp Co above bcc."], "values": {"replaces": "Bi", "heat_of_solution_from_its_element_eV": 0.03, "chemical_potential_of_the_replaced_atom_for_that_heat_from_its_element_eV": -0.26, "heat_of_solution_at_saturation_eV": 1.25, "change_of_volume_Å3_per_solute_atom": -4.6}, "structure": {"cell": {"a": 6.734}, "sites": [["Pt", "4a", 0, 0, 0], ["Bi", "8c", 0.3709, 0.3709, 0.3709]], "relaxed_in": "r²SCAN+rVV10", "starting_structure": "a measured one from the Crystallography Open Database"}, "ground_state": {"method": "r²SCAN+rVV10", "program": "dft", "energy_above_hull_meV_per_atom": 7, "magnetic_order": "none"}, "notes_on_the_results": {"notes": ["Its heat of solution on Bi is 0.03 eV, counted from hcp Mg (space group P6_3/mmc). That is for the growth of the host that favours the solute most, with a chemical potential, counted from the element at 0 K, of −0.26 eV for Bi, in equilibrium with solid PtBi from the Materials Project. The heat would be 0.44 eV on Pt, in the growth that favours each. So those differences needn't be site preferences. The Mg prefers the site of Bi to that of Pt by 0.93 eV where the host is grown poorest in Bi, and the site of Bi to that of Pt by 0.15 eV where it is poorest in Pt. At saturation the heat on Bi is 1.25 eV, with chemical potentials, counted from the elements at 0 K, of −0.96 eV for Mg and 0.00 eV for Bi, in equilibrium with elemental Bi and solid MgPt (structure by analogy). That heat depends on how stable solid MgPt really is, for which only a predicted structure was used. The higher the heat at saturation, the less dissolves.", "With the Mg on Bi, relaxing moves the nearest atoms: 3 Pt by 0.01 Å inwards; 1 Bi by 0.27 Å inwards. The Mg ends 0.29 Å off the site, and as nearest neighbours has 3 Pt at 2.75 Å and 1 Bi at 3.03 Å. By the cell's stress and the host's bulk modulus, each atom of Mg would shrink the crystal by 4.6 Å³, or 18% of a mean atom's volume. This state has no moments, and no run started with one on the solute.", "On Pt the Mg would change the volume by +12.1 Å³, and has 6 Bi at 2.89 Å.", "No site between the atoms was calculated. Each cell was relaxed again after the Mg had been pushed 0.3 Å off its place, so that no symmetry could hold it. That gained no more than 0.02 eV. A lower form may still have been missed. Zero-point motion and the entropy of vibrations are left out.", "The remaining notes are on the crystal's structure and ground state.", "The crystal lies 7 meV per atom above another structure of this formula, one from the Materials Project in space group Pbca.", "Spin–orbit coupling takes the ground state's density of states at the Fermi level from 0.27 to 0.20 per eV per atom."]}, "run_times": {"this_property": ["Choice of a supercell: 2 s on 16 vCPUs (AMD EPYC).", "r²SCAN+rVV10 single point, 7 runs: from 7 s (12 atoms, 500 k-points) to 3.3 min (48 atoms, 5×5×5 k-mesh) on 16 vCPUs, summing to 5.9 min.", "r²SCAN+rVV10 relaxation in a fixed cell, 6 runs (48 atoms, 3×3×3 k-mesh): from 32 s (4 steps) to 2.3 min (5 steps) on 16 vCPUs, summing to 6.7 min.", "Together these used 3.4 vCPU-hours.", "Its runs, timed or not, include those on the perfect crystal, but not any shared ones behind its elements' energies and its competing phases."]}}